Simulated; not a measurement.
{"formula": "KBaFe2Br8", "space_group": "P1", "property": "refractive index and optical absorption", "method": {"name": "r²SCAN+U+rVV10 by independent particles, moved to HSE06's gap, without excitons, local fields, phonons or spin–orbit coupling", "program": "dft", "known_error": "We have no test on magnets, and in our tests on 54 other crystals with direct gaps over 1.2 eV, it missed the refractive index measured below the gap by 3% on average."}, "notes": ["In a magnet one shift for all transitions is crude, and those within an ion's own shell, which colour many such crystals, are missing.", "The onsets share the error of HSE06's gap. In our tests on 44 magnetic insulators of 3d metals, HSE06 missed the measured gap, mostly an edge of absorption, by 0.7 eV on average, and was usually too wide.", "Coordinates of k are in the reciprocal axes of the conventional cell.", "The remaining notes are on the crystal's structure and ground state.", "In our tests on five chlorides and bromides, the gap in r²SCAN with a U was up to 1.5 eV too narrow.", "r²SCAN+U+rVV10 can choose the wrong magnetic order, or give one to a crystal that really has none.", "With a U, an order of the d orbitals can distort a crystal far more than it really does."], "caution": "The crystal's structure or ground state is in some doubt; see the notes after the results.", "values": {"refractive_index_at_long_wavelengths": 1.87, "electronic_permittivity": 3.5, "refractive_index_at_589_nm": 1.97, "refractive_index_at_589_nm_by_polarisation": {"at 37° from a": 1.93, "at 51° from b": 1.97, "at 21° from c": 2.02}, "birefringence_at_long_wavelengths": 0.052, "birefringence_at_589_nm": 0.091, "abbe_number": null, "onset_of_direct_absorption_at_1_per_μm_eV": 2.6, "onset_above_band_gap_eV": 0.91, "onset_of_direct_absorption_at_10_per_μm_eV": 3.24, "direct_absorption_at_589_nm_per_μm": 0, "efficiency_of_an_ideal_solar_cell_0.5_μm_thick_by_direct_absorption_percent": 6.2}, "structure": {"cell": {"a": 5.653, "b": 6.554, "c": 11.765, "alpha": 90.4, "beta": 93.84, "gamma": 113.94}, "sites": [["K", "1a", 0, 0, 0], ["Ba", "1a", 0.5802, 0.0898, 0.4175], ["Fe", "1a", 0.031, 0.5215, 0.1901], ["Fe", "1a", 0.1388, 0.6816, 0.674], ["Br", "1a", 0.0829, 0.001, 0.6049], ["Br", "1a", 0.1109, 0.2038, 0.2744], ["Br", "1a", 0.3794, 0.602, 0.5385], ["Br", "1a", 0.3797, 0.7874, 0.8506], ["Br", "1a", 0.4318, 0.8448, 0.1631], ["Br", "1a", 0.7447, 0.4143, 0.0185], ["Br", "1a", 0.7636, 0.357, 0.6919], ["Br", "1a", 0.8238, 0.6094, 0.3505]], "relaxed_in": "r²SCAN+U+rVV10 (U = 2.5 eV on Fe)", "starting_structure": "a calculated one from the Alexandria database"}, "ground_state": {"method": "r²SCAN+U+rVV10", "program": "dft", "energy_above_hull_meV_per_atom": 75, "magnetic_order": "ferrimagnetic"}, "notes_on_the_results": {"notes": ["Every transition is moved up by 0.78 eV, which makes the least direct gap 2.58 eV, as in HSE06. The band gap in HSE06 is 1.69 eV, and without a phonon or the flip of a spin nothing is absorbed between the two.", "The transition across r²SCAN+U+rVV10's least direct gap, at the zone-boundary point k = (0, 0, 0.5), is weak: its Kane energy 2|p|²/m is 0.03 eV, as a mean over polarisations. No transition at that point up to 3.0 eV higher has a mean Kane energy of 1 eV.", "Some polarisation reaches 1 per μm at 2.59 eV, and at 2.71 eV all of them do, a spread of 0.13 eV. The first polarisation lies at 32° from a and the last nearly perpendicular to the ac plane, 75° apart.", "Up to 10 eV, the mean ε₂, smoothed by 0.1 eV, has peaks of 1.7 at 3.4 eV, 1.0 at 4.8 eV, 1.1 at 5.5 eV and 2.5 at 6.6 eV.", "The mean index rises by 0.1687 from 656 to 486 nm, for an Abbe number of 5.8, which doesn't count, since the crystal absorbs at or near those wavelengths.", "Sunlight (AM1.5G) offers 22.7 mA/cm² above the band gap of 1.69 eV, of which a film 500 nm thick on a mirror, with no reflection at its front, absorbs 5.0 by direct transitions. With only the radiative loss of a perfect absorber with that gap, a film's efficiency would be 6.2%.", "The remaining notes are on the crystal's structure and ground state.", "The crystal's relaxation moved far from the starting structure.", "The crystal's relaxation began in space group P-3 with 12 atoms in the primitive cell, and didn't keep that symmetry."]}, "run_times": {"this_property": ["HSE06 single point with band energies (12 atoms, 24 k-points, bands at 6 k-points, spin-polarised): 2.1 min on 16 vCPUs (Intel Xeon).", "r²SCAN+U+rVV10 single point with independent-particle optics (12 atoms, 120 k-points, 138 bands, k·p interpolation between the k-points, spin-polarised): 3.8 min on 16 vCPUs (Intel Xeon).", "r²SCAN+U+rVV10 single point with independent-particle optics (12 atoms, 120 k-points, 1 k-point for the optics, 39 empty bands, spin-polarised): 14 min on 16 vCPUs (Intel Xeon).", "Together these used 5.2 vCPU-hours."]}}